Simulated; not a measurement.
{"formula": "NiPS", "space_group": "P2_1/c", "property": "orbital make-up of the electronic states", "method": {"name": "r²SCAN, with Löwdin's projections of the states", "program": "our DFT code", "known_error": "In our tests on 61 crystals, our DFT code and VASP agreed within 0.05 eV on a centre and 1 point on a share nine times in ten, but another choice of orbitals often changes a share by 10 to 60% of itself, and typically moves a centre by 0.1 eV, or by 0.3 for an early metal's d and 0.7 for a metal's p."}, "notes": ["Our DFT code projects the states on free atoms' orbitals, made orthogonal by Löwdin's method, and our own script averages over energy, so counts and shares are approximate.", "A shell's centre is the mean energy of the middle 80% of its filled states, over all its element's atoms, and its marks are the means around their 10% and 90% points. Its count includes its share of the bonds, so a formally empty shell has one too.", "Energies are from the Fermi level, and states are counted down to −12 eV, or −17 for P 3p and S 3p. A shell may have gaps between its marks, so its centre is a mean and needn't be a level. Weight in a distant band can pull a mark far out, and the centre too.", "Densities of states are of both spins, and are converged to about 5%, except beside narrow peaks and in dips. Those at the Fermi level are averaged over about 0.1 eV, so beside a steep edge they take in its tail.", "The rest of the states lies in shells that aren't named, such as most elements' outer s, or in no orbital, as between the atoms. Most metals' empty p shells aren't projected on, so their neighbours' counts and shares take in part of that weight."], "caution": "The crystal's structure or ground state is in some doubt; see the notes after the results.", "values": {"filled_shells": {"Ni 3d": {"electrons_per_atom": 8.7, "centre_eV": -2.85, "lower_mark_eV": -5.0, "upper_mark_eV": -1.4}, "P 3p": {"electrons_per_atom": 3.3, "centre_eV": -4.66, "lower_mark_eV": -9.5, "upper_mark_eV": -1.6}, "S 3p": {"electrons_per_atom": 4.5, "centre_eV": -4.73, "lower_mark_eV": -8.2, "upper_mark_eV": -1.8}}, "states_at_the_fermi_level_per_eV_per_atom": 0.46, "mean_states_per_eV_per_atom_in_ranges_from_the_fermi_level": {"−1.5 to 0 eV": 0.32, "−0.3 to 0 eV": 0.44, "0 to 0.3 eV": 0.43, "0 to 1.5 eV": 0.41}, "shares_at_the_fermi_level_percent": {"Ni 3d": 49, "S 3p": 23, "P 3p": 17, "the rest": 11}, "states_at_the_fermi_level_per_eV_per_atom_of_its_element": {"Ni 3d": 0.67, "P 3p": 0.23, "S 3p": 0.32}}, "structure": {"cell": {"a": 5.493, "b": 4.913, "c": 7.044, "beta": 90.75}, "sites": [["Ni", "4e", 0.2486, 0.0367, 0.3369], ["P", "4e", 0.1273, 0.1359, 0.6366], ["S", "4e", 0.3689, 0.7049, 0.1326]], "relaxed_in": "r²SCAN", "starting_structure": "a calculated one from the Alexandria database"}, "ground_state": {"method": "r²SCAN", "program": "our DFT code", "energy_above_hull_meV_per_atom": 92, "magnetic_order": "none"}, "notes_on_the_results": {"notes": ["Within 1.5 eV of the Fermi level the density of states, per eV and atom and averaged over about 0.1 eV, is highest (0.48) at the lower end of that range. Within 1.5 eV of the Fermi level it is lowest (0.066) at −0.95 eV.", "The remaining notes are on the crystal's structure and ground state.", "The crystal lies 92 meV per atom above another structure of this formula, one built by analogy with a form of PdPS, in space group Pbcn.", "Another structure of this formula, a measured one (COD 9012257) in space group P2_13, lies 59 meV per atom below the crystal."]}, "run_times": {"this_property": ["Our DFT code, r²SCAN single point with density of states (12 atoms, 245 k-points, 1,680-point k-mesh for the density of states): 30 s on 16 vCPUs (AMD EPYC)."]}}